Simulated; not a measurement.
{"formula": "CrRh6Cu", "space_group": "P4/mmm", "property": "altermagnetism and spin splitting", "method": {"name": "r²SCAN", "program": "dft", "known_error": "Its classing of a given order agreed with a second analysis for all 137 antiferromagnets in our tests, so it is as sure as the calculated order and structure."}, "notes": ["In the calculated order, spins are opposed in all of the Cr–Cr pairs at 3.77 Å and in none at 5.33 Å. The real crystal's pattern can be another.", "The remaining notes are on the crystal's structure and ground state.", "r²SCAN puts the magnetic metals Cr, Fe and Co too low in energy beside many of their compounds, so one that has been made can seem unstable, most of all where that element is among its competing phases.", "r²SCAN can give a metal moments that are too large, or that the real one lacks, and can choose the wrong order."], "caution": "The crystal's structure or ground state is in some doubt; see the notes after the results.", "values": {"is_altermagnet": false, "largest_spin_moment_within_a_sphere_μB": 2.47}, "structure": {"cell": {"a": 3.768, "c": 7.544}, "sites": [["Cr", "1a", 0, 0, 0], ["Rh", "1c", 0.5, 0.5, 0], ["Rh", "1d", 0.5, 0.5, 0.5], ["Rh", "4i", 0, 0.5, 0.2475], ["Cu", "1b", 0, 0, 0.5]], "relaxed_in": "r²SCAN", "starting_structure": "a calculated one from the Alexandria database"}, "ground_state": {"method": "r²SCAN", "program": "dft", "energy_above_hull_meV_per_atom": 31, "magnetic_order": "antiferromagnetic", "kind_of_order_is_decided_in_this_method": false}, "notes_on_the_results": {"notes": ["It isn't an altermagnet, since a translation takes one spin's atoms to the other's, which makes the two spins' bands the same at every k-point. None of the orders that were searched is one.", "The remaining notes are on the crystal's structure and ground state.", "The magnetic order is undecided, since the lowest states are too close to rank with confidence."]}}